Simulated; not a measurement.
{"formula": "Hg2CdO2(SO4)", "space_group": "P-1", "property": "spin–orbit splittings at the band edges", "method": {"name": "r²SCAN with spin–orbit coupling", "program": "dft", "known_error": "In our tests on 11 semiconductors with no atom heavier than tellurium, r²SCAN's split-off energies were typically 5% under the measured ones (in Carrier and Wei, arXiv:cond-mat/0403409), while its gaps are usually too narrow, and its spin splittings have had only one test against measurement (Sakano et al., arXiv:1205.3005)."}, "notes": ["The bands, and so the gap, were made self-consistent with spin–orbit coupling, with no atom moved.", "The crystal has an inversion, which with time reversal keeps every level twofold, so no band's spins are split.", "Coordinates of k are in the reciprocal axes of the conventional cell.", "The remaining notes are on the crystal's structure and ground state.", "The gap of an oxide of Zn, Cd, In or tetravalent Sn in r²SCAN is often half the real one."], "values": {"r²SCAN_gap_without_the_coupling_eV": 1.92, "r²SCAN_gap_with_the_coupling_eV": 1.93, "valence_top_at": "zone-boundary point k = (0, 0, 0.5)", "conduction_bottom_at": "Γ", "valence_spin_splitting_meV": 0, "valence_spin_splitting_coefficient_α_eV_Å": 0, "conduction_spin_splitting_meV": 0, "conduction_spin_splitting_coefficient_α_eV_Å": 0}, "structure": {"cell": {"a": 6.803, "b": 7.216, "c": 7.41, "alpha": 73.37, "beta": 66.46, "gamma": 63.3}, "sites": [["Hg", "2i", 0.1577, 0.3605, 0.2851], ["Hg", "2i", 0.3401, 0.6358, 0.7162], ["Cd", "2i", 0.3313, 0.1297, 0.7226], ["S", "2i", 0.2066, 0.8661, 0.195], ["O", "2i", 0.0352, 0.104, 0.6753], ["O", "2i", 0.1478, 0.4703, 0.7644], ["O", "2i", 0.2069, 0.0645, 0.0617], ["O", "2i", 0.3059, 0.691, 0.0806], ["O", "2i", 0.3439, 0.8203, 0.3274], ["O", "2i", 0.4508, 0.2015, 0.3636]], "relaxed_in": "r²SCAN", "starting_structure": "a measured one from the Crystallography Open Database"}, "ground_state": {"method": "r²SCAN", "program": "dft", "energy_above_hull_meV_per_atom": 0, "magnetic_order": "none"}, "notes_on_the_results": {"notes": ["Without the coupling, neither edge is a threefold level that lies clear of the other bands, so no split-off energy is given."]}, "run_times": {"this_property": ["r²SCAN+SOC single point with band energies (20 atoms, 36 k-points, with a search for the band edges over many further k-points): 30 s on 16 vCPUs (AMD EPYC)."]}}